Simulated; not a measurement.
{"property": "binding energies and charge levels of a defect pair", "host": "crystalline InGaZnO₄, with Ga and Zn ordered in rows", "formula": "InGaZnO4", "space_group": "P2/m", "defect": "Sn on a site of Ga next to a vacancy of Zn", "symbol": "Sn_Ga–v_Zn", "method": "The defects' values and the gaps are calculated by DFT, and not measured. The main ones are the hybrid HSE06's, with PBE0's and r²SCAN's beside them where those were obtained. The program is the DFT code, a plane-wave PAW code, at 420 eV, with one mean-value k-point in each supercell. In every functional the cell is held at r²SCAN's lattice, and the host's sites and the distances between them are r²SCAN's. At each charge r²SCAN relaxed many starts in the small cell (sites, bonds made or broken, spins and random moves), and the best of those in the main cell. HSE06 then relaxed the best few at the charges that might be stable, with further starts where a carrier might settle on one atom. PBE0, whose gap is wider, relaxed HSE06's lowest states again. Charged cells have Kumagai and Oba's correction (Phys. Rev. B 89, 195205), by our own code, with the static permittivity. Band edges are the perfect crystal's in the same functional, a hybrid's from a coarse mesh plus r²SCAN's change to a fine one, and they aren't shifted to the measured gap. As a check of the size, r²SCAN's lowest structures were relaxed again in the large cell. There is no spin–orbit coupling, dispersion term or vibrational energy. Each run's spin is collinear and fixed. Open shells with no net spin were tried only on dangling bonds in a covalent crystal, or where some moments had turned over by themselves. Holes on separate anions were mostly tried only with parallel spins, so their net spin is undecided.", "known_error": "Against 60 measured levels of pairs, most of them in Si and none a deep one in an oxide, this method's HSE06 missed by 0.09 eV on average and by at most 0.42, so close levels or spins may be in the wrong order, and 14 of the 60 came out metastable or at or beyond a band's edge. Against 18 measured binding energies HSE06 missed by 0.21 eV on average and by at most 0.74, nearly always binding too strongly. Other functionals' values weren't checked against measurements. Levels in wide-gap oxides and nitrides are probably less sure, since they move with the share of exact exchange. The large cell moved about 95% of r²SCAN's levels and bindings by 0.09 eV or less, though it tends to move a layered host's further. Searching 61 defects again, with three times the random moves, found a lower state in HSE06 for 5 of them, by 0.2 to 0.5 eV, and at 7 of 183 stable charges.", "definitions": "The two parts are nearest neighbours of their kinds of site, and an interstitial lies beside its partner or on an atom beside it. A binding energy is the separate parts' energy less the pair's, so it's positive where they attract. At a fixed charge the parts share it in the cheapest way that their counted states allow, which may leave a hole (h⁺) or an electron (e⁻) to the crystal. At a given Fermi level each has its own stable charge, and electrons come and go at that level. A neutral defect is the lowest of its neutral state and its charged ones with their carriers given to the crystal, at the band's edge or self-trapped. Each charge has the lowest sites, shape and spin that were found for it, so a level may join states on unlike sites. Levels are thermodynamic. Stable charges, structures and unlabelled values are HSE06's. A level at or just beyond an edge is of a localised state, and may lie inside the real gap, above all where HSE06's is too narrow. Another functional's values are for the same charges, from its own valence band, and may lie outside its own gap. They're left out where no such state was obtained in it, or its lowest isn't counted. A state isn't counted if a carrier has over 30% of its weight spread on the far half of the atoms, so shallow, hydrogen-like levels are missing, and such a donor or acceptor shows as charged across the gap. Nor is one in which the host breaks down at an extreme charge, by joining its anions with more holes than the parts bring or by further atoms leaving their sites, though most that have a milder charge's shape do count, as do most pairs with v_O at +2. Such states weren't searched in full. A state's energy is its cell's less the perfect cell's, with its electrons exchanged at the valence band's top and no reservoir for its atoms. Its nearest atoms are in Å from its middle. An atom's moment is the spin in its share of the cell, which can be a neighbour's dangling bond's. A small v is a vacancy.", "notes_with_values_in_HSE06_unless_they_name_another_method": ["Some of these results are doubtful; see the notes after them."], "band_gap_eV": {"HSE06": 2.98, "PBE0": 3.68, "r2SCAN": 1.78}, "binding_energies": {"at_fixed_charge": [{"reaction": "Sn_Ga(+1) + v_Zn(+1) → Sn_Ga–v_Zn(+2)", "binding_eV": {"HSE06": 0.27, "r2SCAN": 0.25}}, {"reaction": "Sn_Ga(+1) + v_Zn(-2) → Sn_Ga–v_Zn(-1)", "binding_eV": {"HSE06": 0.98, "PBE0": 0.99, "r2SCAN": 0.97, "r2SCAN_in_the_large_cell": 1.0}}], "by_fermi_level_in_HSE06": [{"fermi_level": "the valence band's top", "reaction": "Sn_Ga(+1) + v_Zn(+1) → Sn_Ga–v_Zn(+2)", "doubt": "Undecided, since in HSE06 it would move by -0.5 eV with the rearranged states that aren't counted.", "binding_eV": {"HSE06": 0.27}}, {"fermi_level": "mid-gap", "reaction": "Sn_Ga(+1) + v_Zn(-2) → Sn_Ga–v_Zn(-1)", "binding_eV": {"HSE06": 0.98}}, {"fermi_level": "the conduction band's bottom", "reaction": "Sn_Ga(+1) + v_Zn(-2) → Sn_Ga–v_Zn(-1)", "binding_eV": {"HSE06": 0.98}}], "between_neutral_defects_in_HSE06": {"binding_eV": {"HSE06": 2.5}, "with_their_carriers_in_the_crystal": ["Sn_Ga(+1)"]}}, "stable_charges_in_HSE06": [2, -1], "charge_transition_levels": [{"transition": "(+2/-1)", "above_valence_band_eV": {"HSE06": 0.96, "r2SCAN": -0.03}, "below_conduction_band_in_HSE06_eV": 2.02}], "levels_of_metastable_charges_between": [{"transition": "(+2/+1)", "above_valence_band_eV": {"HSE06": 1.02}, "below_conduction_band_in_HSE06_eV": 1.96}, {"transition": "(+1/0)", "above_valence_band_eV": {"HSE06": 1.0}, "below_conduction_band_in_HSE06_eV": 1.98}, {"transition": "(0/-1)", "above_valence_band_eV": {"HSE06": 0.86, "r2SCAN": 0.23}, "below_conduction_band_in_HSE06_eV": 2.13}], "parts_alone": {"Sn_Ga": {"stable_charges_in_HSE06": [1], "charge_transition_levels": []}, "v_Zn": {"stable_charges_in_HSE06": [1, -2], "charge_transition_levels": [{"transition": "(+1/-2)", "above_valence_band_eV": {"HSE06": 1.2, "r2SCAN": 0.21}, "below_conduction_band_in_HSE06_eV": 1.78}], "levels_of_metastable_charges_between": [{"transition": "(+1/0)", "above_valence_band_eV": {"HSE06": 1.27}, "below_conduction_band_in_HSE06_eV": 1.72}, {"transition": "(0/-1)", "above_valence_band_eV": {"HSE06": 1.22, "PBE0": 1.6}, "below_conduction_band_in_HSE06_eV": 1.76}, {"transition": "(-1/-2)", "above_valence_band_eV": {"HSE06": 1.11, "PBE0": 1.49, "r2SCAN": 0.51, "r2SCAN_in_the_large_cell": 0.51}, "below_conduction_band_in_HSE06_eV": 1.88}]}}, "states": [{"method": "HSE06", "charge": 2, "stable_for_fermi_levels_eV": [0.0, 0.96], "net_spin_μB": 1, "structure": "One O lies between the sites, with 1 O at 1.30 Å and 1 In at 2.37 Å. One Sn lies on a 5-fold site of Ga, with 5 O at 1.97 to 2.05 Å. A 5-fold site of Zn is empty, 1.33 Å from the O and 3.09 Å from the Sn. A 4-fold site of O is empty, 1.32 Å from the O and 4.81 Å from the Sn. The two empty sites are 1.98 Å apart. Those two atoms are 4.23 Å apart. Its largest moments, in μB, are 0.57 on O and 0.36 on O.", "energy_eV": {"HSE06": 1078.171}, "of_which_Kumagai_Oba_correction_eV": 0.38, "nearest_atoms": ["O 0.55 -0.81 -0.87", "Sn -0.14 1.54 2.57", "O 1.36 -1.16 0.09", "O -0.06 -0.43 2.52", "O 1.56 2.55 2.44", "O -1.85 2.56 2.50", "O -0.11 1.73 0.54", "O -0.16 1.55 4.62", "O -2.02 -1.41 0.47", "In -1.99 -1.41 -2.96", "In 1.59 -1.38 -2.93", "In -0.20 1.71 -2.99", "O 1.38 0.56 -3.74", "O -0.20 -2.18 -3.84", "O -1.77 0.53 -3.87", "O 1.48 -3.23 -1.83", "O 3.18 -0.33 -1.77", "Ga 3.17 -0.26 0.14", "Zn 1.42 -3.35 0.15"], "next_state_found": {"method": "HSE06", "higher_by_eV": {"HSE06": 1.28}, "net_spin_μB": 3, "structure": "One Sn lies on a 5-fold site of Ga, with 5 O at 1.97 to 2.05 Å. A 5-fold site of Zn is empty, 3.08 Å from the Sn. Its largest moments, in μB, are 0.90 on O, 0.87 on O and 0.84 on O."}}, {"method": "HSE06", "charge": 1, "stable_for_fermi_levels_eV": null, "net_spin_μB": 0, "structure": "One O lies between the sites, with 1 O at 1.46 Å and 1 In at 2.10 Å. One Sn lies on a 5-fold site of Ga, with 5 O at 1.97 to 2.05 Å. A 5-fold site of Zn is empty, 1.49 Å from the O and 3.11 Å from the Sn. A 4-fold site of O is empty, 1.13 Å from the O and 4.83 Å from the Sn. The two empty sites are 1.98 Å apart. Those two atoms are 4.37 Å apart.", "energy_eV": {"HSE06": 1079.19}, "of_which_Kumagai_Oba_correction_eV": 0.054}, {"method": "HSE06", "charge": 0, "stable_for_fermi_levels_eV": null, "net_spin_μB": 1, "structure": "One Sn lies on a 5-fold site of Ga, with 5 O at 1.95 to 2.05 Å. A 5-fold site of Zn is empty, 3.11 Å from the Sn. Its largest moments, in μB, are 0.84 on O.", "energy_eV": {"HSE06": 1080.194}, "of_which_Kumagai_Oba_correction_eV": 0}, {"method": "HSE06", "charge": -1, "stable_for_fermi_levels_eV": [0.96, 2.98], "net_spin_μB": 0, "structure": "One Sn lies on a 5-fold site of Ga, with 5 O at 1.95 to 2.05 Å. A 5-fold site of Zn is empty, 3.12 Å from the Sn.", "energy_eV": {"HSE06": 1081.051}, "of_which_Kumagai_Oba_correction_eV": 0.193, "nearest_atoms": ["Sn 0.03 0.96 1.23", "O 0.07 -1.00 1.27", "O 1.73 1.95 1.12", "O -1.69 1.98 1.17", "O 0.05 1.18 -0.78", "O 0.00 0.99 3.28", "O -0.06 -0.97 -3.29", "O 1.81 -1.94 -0.74", "O -1.88 -2.02 -0.88"], "next_state_found": {"method": "HSE06", "higher_by_eV": {"HSE06": 0.21}, "net_spin_μB": 0, "structure": "One Sn lies on a 5-fold site of Ga, with 5 O at 1.93 to 2.13 Å. A 5-fold site of Zn is empty, 3.26 Å from the Sn."}}], "search": {"charges_tried": [-3, -2, -1, 0, 1, 2, 3], "r2SCAN_relaxations_in_the_small_cell": 342, "r2SCAN_relaxations_in_the_main_cell": 37, "HSE06_relaxations": 27}, "host_crystal": {"lattice": "relaxed in r²SCAN", "primitive_cell_Å": ["6.6339 0.0247 0.0277", "-1.6478 2.8541 0.0000", "1.6985 0.9806 8.6079"], "atoms_Å": ["Ga 1.6543 2.8578 0.0470", "In 1.6927 2.8800 5.5759", "Ga 0.0327 1.9216 2.4968", "O 1.6350 2.8467 2.2002", "O 0.0520 1.9327 0.3436", "O 6.6606 1.9428 4.4664", "O 5.0066 0.9878 6.7130", "Zn 1.6929 0.9774 8.5639", "In 5.0097 2.8923 5.5897", "Zn 3.3403 1.9285 2.5878", "O 5.0529 2.9173 2.3209", "O 3.2680 1.8868 0.2505", "O 3.3670 1.9440 4.5695", "O 1.6662 0.9620 6.5822"], "static_permittivity_in_r2SCAN_xx_yy_zz": [9.2, 9.1, 17.2], "supercells": {"small": {"atoms": 84, "nearest_image_Å": 9.9}, "main": {"atoms": 168, "nearest_image_Å": 13.2, "matrix": [[-2, -3, 1], [0, 3, -1], [-1, -3, -1]], "k_point": [0.147, 0.187, -0.292]}, "large": {"atoms": 336, "nearest_image_Å": 17.3}}}, "notes_on_the_results": {"notes_with_values_in_HSE06_unless_they_name_another_method": ["Sn_Ga–v_Zn(+2) has more of the host's atoms off their sites than at -1, so its further carriers may be held by the rearranged host as much as by the defect.", "Sn_Ga–v_Zn(+2) wasn't searched in full, and its shape wasn't carried to further charges.", "The search of Sn_Ga–v_Zn(+2) was cut short, or few of its relaxations ended as this defect, so a lower state may be missing.", "Sn_Ga–v_Zn(+3) has a state in which atoms of the host have joined or left their sites to take the further holes, which isn't counted. It would lie under the less positive charges for a Fermi level below 0.24 eV.", "v_Zn(+1) has more of the host's atoms off their sites than at -2, so its further carriers may be held by the rearranged host as much as by the defect.", "v_Zn(+1) wasn't searched in full, and its shape wasn't carried to further charges or to pairs, so a pair's binding against it may be too weak.", "v_Zn(0) has more of the host's atoms off their sites than at -2, so its further carriers may be held by the rearranged host as much as by the defect.", "v_Zn(+2) has a state in which atoms of the host have joined or left their sites to take the further holes, which isn't counted. It would lie under the less positive charges for a Fermi level below 0.72 eV."]}, "run_times": ["search of many r²SCAN relaxations, four at a time, in the small cell, 12 runs (83 to 84 atoms): 538 to 2,416 s each on 16 vCPUs (AMD EPYC).", "r²SCAN relaxation, in the main cell, 38 runs: 73 to 542 s each on 8 vCPUs (AMD EPYC, Intel Xeon).", "HSE06 band edges, in the primitive cell (14 atoms): 20 s on 32 vCPUs (AMD EPYC).", "r²SCAN band edges, in the primitive cell, 2 runs (14 atoms): 8 to 75 s each on 32 vCPUs (AMD EPYC).", "HSE06 relaxation, in the main cell, 28 runs: 7 to 37 s each on one H100.", "r²SCAN relaxation, in the large cell: 64 s on 32 vCPUs (AMD EPYC).", "r²SCAN relaxation, in the large cell, 2 runs: 7 to 8 s each on one H100.", "PBE0 relaxation, in the main cell, 3 runs: 7 s each on one H100.", "PBE0 band edges, in the primitive cell (14 atoms): 19 s on 32 vCPUs (AMD EPYC)."]}